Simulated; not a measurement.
{"reaction": "[Co(H₂O₂)(O₂)(H₂O)₄]⁺ + e⁻ ⇌ [Co(HO₂)₂(H₂O)₃] + H₂O", "what": "Reduction of Co(III) with 2 × peroxide, at a net charge of +1, to Co(II), with no proton", "ligand": {"name": "peroxide", "as_a_neutral_molecule": "H₂O₂", "SMILES_without_its_movable_protons,_and_with_its_donors_numbered": "[O-:1][O-:2]"}, "about": "An equilibrium in water at 25 °C and infinite dilution, of the sort that decides what wet etches, cleans and polishes dissolve and keep in solution. A complex here has one central atom, and is given in its lowest form found, with whatever number of bound waters that has. Ions and ligands are crossed to fill series, so many of these species would really precipitate, polymerise or react further, or form too slowly to be seen, and none of that is considered.", "series": ["Reduction of M(III) with 2 × peroxide, at a net charge of +1, to M(II), with no proton", "Reduction of Co(III) with 2 × L, at a net charge of +1, to Co(II), with no proton", "Reduction of Co(III) with n × peroxide, at a net charge of +3 − n, to Co(II), with no proton", "Reduction of Co(III) with 2 × peroxide, at a net charge of q, to Co(II), with no proton"], "method": {"solvent": "There are two models of the water, both inside a continuum. The fuller one gives each solute 12 explicit outer waters, beyond any that are bound to its centre. The other has no outer waters. The continuum has no hydrogen bonds, and hydrates small or highly charged ions too weakly, so without outer waters a reaction that neutralises charge is often too favourable by many powers of ten.", "structures": "The learned potential OrbMol-v2, with a cheap continuum and corrections from DFT, searched the number of bound waters, the donors, the protons' places, the shape and the conformation. The lowest forms were then relaxed in B3LYP-D4 by PySCF, in C-PCM water with SMD's radii, with def2-SVP on H to F, def2-TZVP on heavier atoms (less the main groups' f functions), and diffuse functions on N, chalcogens and halogens. They were ranked by their free energy in ωB97M-V, the main method, less 8 kJ/mol for each bound water, which is our estimate of its gain from outer waters. The lowest was given outer waters, as were any close second and any likely form with one or two more bound waters, which may last only among outer ones. The lowest of those was then taken, by that method and the potential's vibrations, or by DFT's own where those were in doubt. It's used in every method. The model with no outer waters uses the form from which that cluster was begun, which needn't be its own lowest. Except under its clusters, a species is described below as it is with no outer waters.", "outer_waters": "The learned potential searched about 250 arrangements of the outer waters on that form, and B3LYP-D4 relaxed the whole of the likeliest cluster in which the solute keeps its protons and ligands. Its vibrations are from one-sided differences of DFT's forces, less the potential's estimate of their anharmonic error. A solute X has the chemical potential of X(H₂O)₁₂, less that of (H₂O)₁₂ at a twelfth of the liquid's concentration. One minimum so stands for the liquid's many arrangements. Bound waters may come off as it relaxes, which leaves more than 12 outer ones, and those further ones are subtracted at water's own chemical potential. The solute's conformation isn't searched again among the waters, so it may keep an inner hydrogen bond that they would really open. A free ligand, or an ion with only water's ligands, usually has the mean of two or three independent searches. Any CCSD(T) value with outer waters is ωB97M-V's, plus what CCSD(T) changes in the reaction without them, in which each proton is for this counted as H₃O⁺ less H₂O. There is none if a species has another form among the waters.", "free_energies": "All methods share the terms for nuclear motion: a rigid rotor with B3LYP-D4's unscaled harmonic vibrations, from differences of its forces, with Grimme's free-rotor entropy for modes under about 100 cm⁻¹. Small imaginary wavenumbers, which waters' nearly free turns often give, count as real. The terms include the spin's multiplicity and the symmetry number, which for a complex and its clusters is that of its donors on the nearest ideal polyhedron, halved if it's chiral and its ligand isn't. A linear complex has the whole molecule's, if that is larger. Other forms, conformers and orbital degeneracy aren't counted. Solutes are at 1 mol/L, and water is the pure liquid.", "stand_ins": "So it searched again, with a closed-shell element standing in for the centre, for the forms of [Co(H₂O₂)(O₂)(H₂O)₄]⁺. DFT relaxed both results with the real element, and the second was taken if it was clearly lower or a new form.", "energies": "Final energies are single points by PySCF, in the def2-TZVPD basis with density fitting, in SMD's continuum of water at 25 °C, with SMD18's radii for Br and I and at least 2 Å for each metal. Elements past Kr have def2's scalar-relativistic core potentials, and there is no other relativity, no spin–orbit coupling and no counterpoise correction. The second continuum is C-PCM, with 1.2 times the van der Waals radii (1.32 Å for H, and at least 2.4 Å for metals) and no surface tensions. The values in a vacuum are on the same structures. There most ions with two or more negative charges don't bind their last electrons, which only the basis holds in. Open shells are unrestricted. Several fillings of the centre's open shell were tried where its levels lie close.", "water": "With outer waters, a water molecule's chemical potential is the step from (H₂O)₁₂ to (H₂O)₁₃, by the means of about 16 searches of each. Without them, it's that of one molecule in the continuum, at 55.34 mol/L.", "protons": "With outer waters, the proton's chemical potential is calculated, as the step from (H₂O)₁₂ to H⁺(H₂O)₁₂. Without them it isn't calculated: its hydration free energy is −1112.5 kJ/mol, which Tissandier and colleagues derived from measurements (as given by Kelly, Cramer and Truhlar, J. Phys. Chem. B 111, 408).", "electrons": "The electron is at the standard hydrogen electrode, with H₂ gas at 1 bar calculated in the same method.", "properties": "Charges, spins and Wiberg's bond orders are of ωB97M-V's orbitals in SMD, in intrinsic atomic orbitals that are built on the free atoms' Hartree–Fock orbitals. The frontier levels are that calculation's too, where the lowest empty one is often a diffuse state, and the dipole is about the centre of mass.", "tests": "Of 464 species that were searched again with twice the starts, 13 came out over 14 kJ/mol lower with outer waters, which is 2.5 powers of ten in a constant, and 13 as much higher. The largest fall was 25 kJ/mol. Of 925 searches of outer waters on ions that had several, 1 ended over 25 kJ/mol above their middle one, or the lower of two. Such a stray is left out, but wouldn't be noticed in a complex with a ligand, which nearly always has only one. In 189 reactions with no outer waters, ωB97M-V/def2-QZVPPD was 2.9 kJ/mol from the main method on average (4.2% of their free energies' mean size). In 189 reactions with no outer waters, ωB97M-V by Psi4 was 0.9 kJ/mol from the main method on average (1.3% of their free energies' mean size).", "runs": "The runs below include those on rival forms, whose warnings needn't apply to the forms that are used."}, "doubts": ["Some of these results are doubtful; see the notes after them."], "results": [{"model": "with 12 outer waters", "equation": "[Co(H₂O₂)(O₂)(H₂O)₄]⁺ + e⁻ ⇌ [Co(HO₂)₂(H₂O)₃] + H₂O", "known_error": "Against 76 potentials that were measured, or follow from measured constants, ωB97M-V's values with 12 outer waters were 0.20 V off on average (34% of their mean size), with a mean error of +0.12. The other methods' average misses were: PBE0-D3(BJ) 0.19, r²SCAN-D4 0.31, CCSD(T) 0.08 (on 12). Between like-charged cases that differ only in the ion or the ligand, the 104 changes were off by 35% of their measured mean size, and 96% of the 83 of 0.2 V or more had the right sign. Within one oxidation state, the 46 changes were off by 14% of their measured mean size, and 100% of the 35 of 0.2 V or more had the right sign. The check of ωB97M-V, whose marks were 0.3 V, 50% and 85%, was passed. For the 4 with this case's charges, the mean error was +0.19. For the 7 with this ion, the mean error was +0.07, with a standard deviation of 0.13. Too few have this ligand to give an error for those.", "scatter": "Independent searches of one solute's outer waters scatter by about 6 kJ/mol, which here is a standard deviation of about 0.08 in the value.", "standard potential against the hydrogen electrode, in V": {"ωB97M-V": 0.52, "PBE0-D3(BJ)": 0.59, "r²SCAN-D4": 0.61}, "agreement": "The 3 methods agree in sign, and span 0.09, or 17% of ωB97M-V's value. They share the structures and the model of the water, whose errors aren't in that spread."}, {"model": "with no outer waters", "equation": "[Co(H₂O₂)(O₂)(H₂O)₄]⁺ + e⁻ ⇌ [Co(HO₂)₂(H₂O)₃] + H₂O", "known_error": "Against 76 potentials that were measured, or follow from measured constants, ωB97M-V's values with no outer waters were 0.47 V off on average (83% of their mean size), with a mean error of +0.43. The other methods' average misses were: PBE0-D3(BJ) 0.36, r²SCAN-D4 0.27, LC-ωPBE-D3(BJ) 0.44, CCSD(T) 0.29 (on 12). Between like-charged cases that differ only in the ion or the ligand, the 104 changes were off by 29% of their measured mean size, and 99% of the 83 of 0.2 V or more had the right sign. Within one oxidation state, the 46 changes were off by 18% of their measured mean size, and 100% of the 35 of 0.2 V or more had the right sign. The check of ωB97M-V, whose marks were 0.3 V, 50% and 85%, was missed. For the 4 with this case's charges, the mean error was +0.48. For the 7 with this ion, the mean error was +0.54, with a standard deviation of 0.31. Too few have this ligand to give an error for those.", "standard potential against the hydrogen electrode, in V": {"ωB97M-V": 0.57, "PBE0-D3(BJ)": 0.39, "r²SCAN-D4": 0.5, "LC-ωPBE-D3(BJ)": 0.4}, "agreement": "The 4 methods agree in sign, and span 0.18, or 32% of ωB97M-V's value. They share the structures and the model of the water, whose errors aren't in that spread.", "in_another_continuum": {"ωB97M-V in C-PCM": 0.64}}], "free_energy's_parts_kJ_per_mol, with H₂ as the reductant": {"ωB97M-V energy in a vacuum": 859.8, "ωB97M-V SMD solvation": 246.1, "the protons' cited hydration": -1112.5, "B3LYP-D4 nuclear motion, with spin and symmetry": -48.4, "total with no outer waters": -55.1, "ωB97M-V change to the model with outer waters": 5.3, "total with 12 outer waters": -49.8}, "species": [{"species": "[Co(H₂O₂)(O₂)(H₂O)₄]⁺", "spin": "quintet", "spins_tried": ["singlet", "quintet"], "ωB97M-V_⟨S²⟩": 6.01, "coordination_number": 6, "shape": "octahedral", "opposite_each_other": ["H₂O and H₂O", "H₂O and O of O₂", "H₂O and OH of H₂O₂"], "bonds_to_the_centre": [{"donor": "O of O₂", "B3LYP-D4_lengths_Å": [2.086], "ωB97M-V_bond_orders": [0.22]}, {"donor": "OH of H₂O₂", "B3LYP-D4_lengths_Å": [2.155], "ωB97M-V_bond_orders": [0.16]}, {"donor": "H₂O", "B3LYP-D4_lengths_Å": [2.092, 2.111, 2.124, 2.147], "ωB97M-V_bond_orders": [0.17, 0.16, 0.16, 0.14]}], "ωB97M-V_charges_e": {"Co": 1.41, "H₂O₂": -0.08, "O₂": -0.74, "H₂O, on average": 0.1}, "ωB97M-V_spin_on_the_centre": 2.78, "the_ligands'_movable_protons_are_on": {"O": 1, "O, bound to the centre": 1}, "most_positive_proton": {"on": "O", "ωB97M-V_charge_e": 0.442, "B3LYP-D4_bond_length_Å": 0.972}, "ωB97M-V_levels_eV": {"highest filled": -8.96, "lowest empty": -0.144}, "ωB97M-V_dipole_D": 15.75, "ωB97M-V_SMD_solvation_energy_kJ_per_mol": -414.6, "B3LYP-D4_zero_point_energy_kJ_per_mol": 347.0, "symmetry_number": 1, "searched": {"relaxations by the learned potential": 1408, "constitutions ranked by DFT": 143, "forms that DFT began to relax": 28}, "other_forms": [{"form": "[Co(HO₂)₂(H₂O)₄]⁺", "spin": "singlet", "shape": "octahedral", "donors": {"O of HO₂": 2, "H₂O": 4}, "the_ligands'_movable_protons_are_on": {"O": 2}, "free_energy_above_it_with_no_outer_waters_kJ_per_mol": {"ωB97M-V": 65.5, "PBE0-D3(BJ)": 85.0, "r²SCAN-D4": -6.2, "LC-ωPBE-D3(BJ)": 72.6}}], "B3LYP-D4_harmonic_wavenumbers_cm⁻¹": "55 71 82 105 116 120 122 130 133 138 155 168 180 202 232 258 265 295 317 325 338 346 378 385 394 397 430 534 561 566 575 578 950 1037 1223 1459 1481 1574 1577 1583 1586 2812 3507 3742 3748 3748 3750 3816 3824 3824 3824", "B3LYP-D4_atoms_Å": "Co 0.000 0.000 0.000; O 1.694 0.169 2.569; O 1.473 -0.671 1.422; O -0.425 -2.317 1.705; O -1.051 -1.628 0.772; O -0.598 1.327 1.578; O 1.251 1.533 -0.735; O -1.625 0.525 -1.209; O 0.752 -1.316 -1.488; H 0.924 0.782 2.517; H 0.901 -1.445 1.766; H -1.422 1.096 2.038; H -0.665 2.274 1.370; H 1.027 1.886 -1.611; H 1.376 2.308 -0.164; H -1.807 -0.059 -1.963; H -1.632 1.429 -1.565; H 1.543 -1.006 -1.959; H 0.968 -2.210 -1.178", "its_clusters_with_outer_waters": [{"hydrogen_bonds_given_to_the_outer_waters": 8, "hydrogen_bonds_taken_from_them": 4, "ωB97M-V_charge_on_them_e": 0.39, "B3LYP-D4_bonds_to_the_centre_Å": {"O of O₂": [2.099], "OH of H₂O₂": [2.163], "H₂O": [2.079, 2.121, 2.137, 2.165]}, "ωB97M-V_chemical_potential_less_that_with_no_outer_waters_kJ_per_mol": -15.6}], "the_first_cluster's_B3LYP-D4_atoms_Å": "Co 0.000 0.000 0.000; O 1.243 0.355 2.763; O 1.102 -0.650 1.743; O -0.994 -2.041 1.836; O -1.319 -1.483 0.685; O -0.723 1.505 1.334; O 1.457 1.462 -0.653; O -1.313 0.497 -1.533; O 1.071 -1.435 -1.137; H 0.529 0.993 2.499; H 0.366 -1.283 2.071; H -1.690 1.416 1.566; H -0.599 2.400 0.941; H 1.080 2.365 -0.518; H 2.259 1.418 -0.074; H -1.199 -0.051 -2.350; H -1.257 1.444 -1.850; H 1.338 -0.986 -1.965; H 0.512 -2.199 -1.441; O 3.460 1.126 1.158; H 4.086 1.822 1.411; H 2.864 0.999 1.926; O 1.697 0.480 -3.225; H 2.649 0.220 -3.307; H 1.649 0.964 -2.367; O -0.056 3.672 -0.193; H -0.552 3.610 -1.049; H 0.181 4.602 -0.065; O -0.680 -0.864 -3.801; H 0.206 -0.435 -3.795; H -1.097 -0.614 -4.640; O 4.286 -0.390 -3.047; H 4.214 -0.645 -2.093; H 4.966 0.300 -3.076; O 0.288 2.436 -4.636; H 0.869 3.152 -4.934; H 0.887 1.767 -4.232; O 3.847 -1.178 -0.436; H 3.811 -0.396 0.154; H 2.910 -1.429 -0.552; O -3.322 1.172 1.825; H -3.666 1.056 0.906; H -3.772 1.957 2.171; O -1.293 2.996 -2.466; H -0.796 2.896 -3.315; H -2.255 3.092 -2.665; O -0.604 -3.189 -2.301; H -0.715 -2.504 -2.999; H -0.205 -3.949 -2.750; O -3.955 0.817 -0.833; H -3.040 0.552 -1.096; H -4.518 0.054 -1.037; O -4.032 3.019 -2.561; H -4.470 2.784 -3.392; H -4.129 2.225 -1.985"}, {"species": "[Co(HO₂)₂(H₂O)₃]", "spin": "quartet", "spins_tried": ["quartet"], "ωB97M-V_⟨S²⟩": 3.757, "coordination_number": 5, "shape": "trigonal bipyramidal", "opposite_each_other": ["H₂O and H₂O"], "bonds_to_the_centre": [{"donor": "O of HO₂", "B3LYP-D4_lengths_Å": [1.924, 1.927], "ωB97M-V_bond_orders": [0.35, 0.35]}, {"donor": "H₂O", "B3LYP-D4_lengths_Å": [2.074, 2.207, 2.208], "ωB97M-V_bond_orders": [0.17, 0.13, 0.13]}], "ωB97M-V_charges_e": {"Co": 1.36, "HO₂, on average": -0.75, "H₂O, on average": 0.05}, "ωB97M-V_spin_on_the_centre": 2.71, "the_ligands'_movable_protons_are_on": {"O": 2}, "most_positive_proton": {"on": "O", "ωB97M-V_charge_e": 0.439, "B3LYP-D4_bond_length_Å": 0.971}, "ωB97M-V_levels_eV": {"highest filled": -8.963, "lowest empty": 0.704}, "ωB97M-V_dipole_D": 5.34, "ωB97M-V_SMD_solvation_energy_kJ_per_mol": -137.7, "B3LYP-D4_zero_point_energy_kJ_per_mol": 279.1, "symmetry_number": 2, "searched": {"relaxations by the learned potential": 704, "constitutions ranked by DFT": 99, "forms that DFT began to relax": 24}, "other_forms": [{"form": "[Co(HO₂)₂(H₂O)₄]", "spin": "quartet", "shape": "octahedral", "donors": {"O of HO₂": 2, "H₂O": 4}, "the_ligands'_movable_protons_are_on": {"O": 2}, "free_energy_above_it_with_no_outer_waters_kJ_per_mol": {"ωB97M-V": 4.4, "PBE0-D3(BJ)": 14.2, "r²SCAN-D4": 14.9, "LC-ωPBE-D3(BJ)": 16.8}}, {"form": "[Co(HO₂)₂(H₂O)₂]", "spin": "quartet", "shape": "tetrahedral", "donors": {"O of HO₂": 2, "H₂O": 2}, "the_ligands'_movable_protons_are_on": {"O": 2}, "free_energy_above_it_with_no_outer_waters_kJ_per_mol": {"ωB97M-V": 9.3, "PBE0-D3(BJ)": 8.8, "r²SCAN-D4": 20.3, "LC-ωPBE-D3(BJ)": 6.9}}], "B3LYP-D4_harmonic_wavenumbers_cm⁻¹": "40 66 75 94 102 122 124 181 182 189 220 233 248 264 271 274 298 347 369 389 438 441 494 497 546 737 752 871 875 1274 1278 1573 1575 1577 3484 3492 3736 3740 3751 3805 3806 3831", "B3LYP-D4_atoms_Å": "Co 0.000 0.000 0.000; O 1.789 -0.045 -0.714; O 2.309 1.276 -1.080; O -2.061 -1.120 -1.614; O -1.653 0.137 -0.974; O -0.123 -0.131 2.066; O -0.128 -2.202 -0.082; O 0.123 2.196 0.185; H -0.550 2.665 -0.332; H -0.619 -0.868 2.457; H 0.621 -2.615 -0.539; H 2.254 1.267 -2.052; H -2.962 -1.246 -1.269; H -0.368 0.663 2.568; H -0.868 -2.207 -0.731; H 0.953 2.262 -0.341", "forms_compared_with_outer_waters": {"about": "Each is from its own search, and as DFT left it. Their free energies are by ωB97M-V and the learned potential's vibrations, and are unsure by about 10 kJ/mol. ", "forms": [{"form": "[Co(HO₂)₂(H₂O)₃]", "spin": "quartet", "shape": "trigonal bipyramidal", "donors": {"O of HO₂": 2, "H₂O": 3}, "the_ligands'_movable_protons_are_on": {"O": 2}, "free_energy_kJ_per_mol": 0}, {"form": "[Co(HO₂)₂(H₂O)₄]", "spin": "quartet", "shape": "octahedral", "donors": {"O of HO₂": 2, "H₂O": 4}, "the_ligands'_movable_protons_are_on": {"O": 2}, "free_energy_kJ_per_mol": 1}]}, "its_clusters_with_outer_waters": [{"hydrogen_bonds_given_to_the_outer_waters": 6, "hydrogen_bonds_taken_from_them": 7, "ωB97M-V_charge_on_them_e": -0.03, "B3LYP-D4_bonds_to_the_centre_Å": {"O of HO₂": [1.947, 1.955], "H₂O": [2.052, 2.164, 2.269]}, "ωB97M-V_chemical_potential_less_that_with_no_outer_waters_kJ_per_mol": -26.4}], "the_first_cluster's_B3LYP-D4_atoms_Å": "Co 0.000 0.000 0.000; O 1.920 -0.070 -0.365; O 2.431 1.136 -1.002; O -1.691 -1.472 -1.832; O -1.459 -0.145 -1.282; O -0.535 -0.031 1.981; O 0.045 -2.268 0.066; O 0.136 2.159 -0.020; H -0.518 2.713 -0.529; H -0.174 -0.812 2.465; H 0.843 -2.530 -0.458; H 2.252 0.945 -1.970; H -2.678 -1.479 -1.980; H -0.232 0.788 2.447; H -0.715 -2.401 -0.539; H 1.000 2.207 -0.487; O 1.873 0.545 -3.543; H 1.372 -0.306 -3.543; H 1.252 1.208 -3.929; O 4.209 -3.277 0.552; H 3.858 -2.530 1.101; H 3.978 -4.080 1.043; O 2.361 -2.485 -1.381; H 3.037 -2.908 -0.804; H 2.358 -1.529 -1.101; O -3.795 0.538 -0.059; H -3.816 0.184 0.843; H -2.889 0.322 -0.399; O 3.096 -1.128 1.866; H 2.314 -1.542 2.283; H 2.727 -0.652 1.079; O 0.543 -1.899 -3.464; H 1.157 -2.302 -2.818; H -0.292 -1.772 -2.963; O 0.255 2.456 2.719; H 1.170 2.545 3.027; H 0.303 2.553 1.739; O -1.709 3.602 -1.329; H -1.942 2.977 -2.059; H -1.346 4.386 -1.768; O 0.089 2.388 -4.572; H -0.049 2.243 -5.520; H -0.751 2.098 -4.140; O 0.644 -2.356 2.715; H 0.356 -2.624 1.813; H 0.359 -3.055 3.321; O -2.093 1.606 -3.135; H -1.855 0.895 -2.467; H -2.959 1.367 -3.495; O -4.375 -1.246 -2.082; H -4.885 -2.028 -1.823; H -4.411 -0.640 -1.304"}], "notes_on_the_results": {"doubts": ["[Co(H₂O₂)(O₂)(H₂O)₄]⁺: Its O₂ has a spin population of 1.1 in ωB97M-V, and so is largely a radical. The centre's oxidation state is only formal.", "[Co(H₂O₂)(O₂)(H₂O)₄]⁺: In a cluster with outer waters: Its O₂ has a spin population of 1.1 in ωB97M-V, and so is largely a radical. The centre's oxidation state is only formal."]}, "run_times": ["a search by a learned potential (OrbMol-v2, with a cheap continuum), with single points by B3LYP-D4 in C-PCM water in PySCF, 6 runs (3 to 22 atoms): 18 to 3,400 s each on 8 vCPUs (AMD EPYC, Intel Xeon).", "relaxation of the likeliest forms by B3LYP-D4 in C-PCM water, in PySCF, 8 runs (16 to 19 atoms): 228 to 1,843 s each on 8 vCPUs (AMD EPYC, Intel Xeon).", "a search by a learned potential (OrbMol-v2, with a cheap continuum), with single points and forces by B3LYP-D4 in C-PCM water in PySCF, 6 runs (19 to 22 atoms): 539 to 1,060 s each on 8 vCPUs (AMD EPYC, Intel Xeon).", "a search by a learned potential (OrbMol-v2, with a cheap continuum and a closed-shell stand-in for the centre), with single points and forces by B3LYP-D4 in C-PCM water in PySCF (19 atoms): 946 s on 8 vCPUs (Intel Xeon).", "relaxation of the likeliest forms by B3LYP-D4 in C-PCM water, in PySCF (3 atoms): 17 s on 4 vCPUs (AMD EPYC).", "vibrations by B3LYP-D4 in C-PCM water, in PySCF, 2 runs (2 to 3 atoms): 5 to 7 s each on 4 vCPUs (AMD EPYC).", "def2-TZVPD single points in PySCF, in four functionals in SMD water, and in ωB97M-V also in C-PCM and a vacuum, 20 runs (2 to 19 atoms): 5 to 928 s each on 4 vCPUs (AMD EPYC, Intel Xeon).", "vibrations by B3LYP-D4 in C-PCM water, in PySCF, 5 runs (13 to 19 atoms): 180 to 583 s each on 16 vCPUs (AMD EPYC).", "a search of outer waters by a learned potential (OrbMol-v2, with a cheap continuum), 3 runs (52 to 55 atoms): 625 to 1,086 s each on 32 vCPUs (AMD EPYC, Intel Xeon).", "relaxation with outer waters by B3LYP-D4 in C-PCM water, in PySCF, 3 runs (52 to 55 atoms): 1,312 to 1,848 s each on 16 vCPUs (AMD EPYC, Intel Xeon).", "vibrations with outer waters by B3LYP-D4 in C-PCM water, in PySCF, 6 runs (52 to 55 atoms): 1,577 to 2,645 s each on 32 vCPUs (AMD EPYC).", "def2-TZVPD single points in PySCF, in three functionals in SMD water, 2 runs (55 atoms): 971 to 1,544 s each on 32 vCPUs (Intel Xeon).", "def2-TZVPD single points in PySCF, in three functionals in SMD water (52 atoms): 1,558 s on 16 vCPUs (AMD EPYC).", "relaxation by B3LYP-D4 in C-PCM water, in PySCF (2 atoms): 17 s on 4 vCPUs (AMD EPYC)."]}